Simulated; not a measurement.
{"formula": "BaMnH2Cl8", "space_group": "C2/m", "property": "Bader charges", "method": {"name": "r²SCAN+U+rVV10 (U = 1.7 eV on Mn), with Bader's analysis of the density", "program": "our DFT code", "known_error": "In our tests on over 100 crystals, our DFT code's and VASP's mean charges of an element differed by 0.01 e in the median, and by about 0.3 e at most, in perchlorates, where our DFT code's match a calculation with all the electrons."}, "notes": ["Sites are numbered by element in the order of the structure's list, and are given only where an element's atoms differ by 0.05 e or more.", "A Bader charge is not an oxidation state: in a salt it's usually smaller, and in an alloy it also counts how the atoms share the space.", "Our own script averages the atoms' charges, and gives any maximum of the density on a bond between two like atoms of a non-metal or metalloid to those atoms.", "The remaining notes are on the crystal's structure and ground state.", "In our tests on five chlorides and bromides, the gap in r²SCAN with a U was up to 1.5 eV too narrow.", "r²SCAN+U+rVV10 can choose the wrong magnetic order, or give one to a crystal that really has none."], "structure": {"cell": {"a": 10.228, "b": 6.752, "c": 8.305, "beta": 102.78}, "sites": [["Ba", "2a", 0, 0, 0], ["Mn", "2c", 0, 0, 0.5], ["H", "4i", 0.2764, 0, 0.7652], ["Cl", "4i", 0.2272, 0, 0.5364], ["Cl", "4i", 0.3147, 0, 0.936], ["Cl", "8j", -0.0172, 0.2432, 0.3042]], "relaxed_in": "r²SCAN+U+rVV10 (U = 1.7 eV on Mn)", "starting_structure": "a calculated one from the Alexandria database"}, "values": {"mean_charges_e": {"Ba": 1.66, "Mn": 1.66, "H": 0.42, "Cl": -0.52}, "charges_of_unlike_sites_e": {"Cl1": -0.46, "Cl2": -0.51, "Cl3": -0.55}, "mean_basin_volumes_Å3": {"Ba": 28.4, "Mn": 8.3, "H": 2.7, "Cl": 28.9}}, "ground_state": {"method": "r²SCAN+U+rVV10", "program": "our DFT code", "energy_above_hull_meV_per_atom": 58, "magnetic_order": "antiferromagnetic"}, "notes_on_the_results": {"notes": ["The basins leave out 2% of the cell, where the density is under 0.001 electrons per bohr³."]}, "run_times": {"this_property": ["Our DFT code, r²SCAN+U+rVV10 single point with Bader charges (24 atoms, 72 k-points, spin-polarised): 68 s on 16 vCPUs (Intel Xeon)."]}}